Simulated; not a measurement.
{"formula": "Sc3MoC4", "space_group": "Immm", "property": "electric field gradients and quadrupole couplings", "method": {"name": "r²SCAN", "program": "dft", "known_error": "In our tests on 74 crystals, none a known magnet or with a U, 83 quadrupole couplings lay typically 10% from the measured ones, but small ones can be far off, and in four salts with nearly degenerate d orbitals Fe's Mössbauer splittings were mostly 1.6 to 3 times too large."}, "notes": ["The gradients are for atoms at rest. Vzz is the tensor's principal value of largest size. A coupling is the size of eQVzz/h, for the isotope's tabulated quadrupole moment Q (Stone, IAEA, INDC(NDS)-0833, 2021). A site's number counts its element's sites in the structure's order.", "The gradients are those of the magnetic state, whose order, uneven filling of the orbitals or slight distortion can give a site a gradient or an asymmetry that the structure's symmetry forbids. Where it makes a site's atoms differ, the largest is given. An NQR line leaves out the hyperfine field of that order, which would split it.", "The remaining notes are on the crystal's structure and ground state.", "r²SCAN can give a metal moments that are too large, or that the real one lacks, and can choose the wrong order."], "caution": "Some of these results are doubtful; see the notes after them.", "structure": {"cell": {"a": 3.397, "b": 4.547, "c": 12.366}, "sites": [["Sc", "2a", 0, 0, 0], ["Sc", "4j", 0.5, 0, 0.3083], ["Mo", "2c", 0.5, 0.5, 0], ["C", "8l", 0, 0.3407, 0.3724]], "relaxed_in": "r²SCAN", "starting_structure": "a calculated one from the Alexandria database"}, "values": {"sites": {"Sc1": {"Vzz_1e21_V_per_m2": -4.21, "asymmetry": 0.41, "Vzz_axis": "along b", "isotope": "45Sc", "quadrupole_coupling_size_MHz": 22.4, "highest_NQR_line_MHz": 4.71}, "Sc2": {"Vzz_1e21_V_per_m2": -3.32, "asymmetry": 0.77, "Vzz_axis": "along c", "isotope": "45Sc", "quadrupole_coupling_size_MHz": 17.7, "highest_NQR_line_MHz": 3.55}, "Mo": {"Vzz_1e21_V_per_m2": 9.54, "asymmetry": 0.27, "isotope": "95Mo", "quadrupole_coupling_size_MHz": 5.08, "highest_NQR_line_MHz": 1.5}, "C": {"Vzz_1e21_V_per_m2": 1.97, "asymmetry": 0.09}}}, "ground_state": {"method": "r²SCAN", "program": "dft", "energy_above_hull_meV_per_atom": 80, "magnetic_order": "antiferromagnetic"}, "notes_on_the_results": {"notes": ["At Mo and C, a coarser mesh of k-points may change the gradient by up to a quarter, or by 0.04 × 10²¹ V/m² where it is small."]}, "run_times": {"this_property": ["r²SCAN single point with electric field gradients, 2 runs (16 atoms, spin-polarised): 39 s (480 k-points) and 55 s (1,125 k-points) on 16 vCPUs."]}}